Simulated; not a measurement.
{"formula": "TaNb3V4O20", "space_group": "Pm", "property": "Seebeck coefficient against doping and temperature", "of": {"carriers": "holes"}, "method": {"name": "Boltzmann equation at a constant relaxation time, on r²SCAN's bands with spin–orbit coupling", "program": "The DFT code and BoltzTraP2 26.3.1", "known_error": "In our only tests with gaps over 1 eV in r²SCAN, on three oxides and TiCoSb, whose gaps reach 2.2 eV, it fell short of all 14 measured coefficients, typically by a third. Our checks add no k-points between the lines that a note describes, so a value can occasionally be off by several times what they show, above all where many bands cross near an edge, as in a supercell."}, "notes": ["Each mass is that of one parabolic band with as many holes and the same conductivity or Seebeck coefficient.", "The values without an axis are for grains of all orientations side by side. In so low a symmetry the axes are the conductivity's principal ones, which are found anew at each doping and temperature.", "While one sign of carrier conducts, the coefficient depends on how the relaxation time changes with energy, and not on its length. The second set of values has scattering in proportion to the density of states, which in doped crystals missed measurements by more, nearly always falling short, and sometimes had the wrong sign.", "Doping only moves the Fermi level in the static crystal's bands, which is crude at 10²¹ per cm³. Phonon drag and polarons are left out, and whether the crystal can be so doped or so heated isn't calculated.", "The remaining notes are on the crystal's structure and ground state.", "In our tests on thirteen oxides of pentavalent V, the gap in r²SCAN was from 13% narrower than the measured one to 30% wider, and more often wider."], "caution": "Some of these results are doubtful; see the notes after them.", "structure": {"cell": {"a": 6.979, "b": 5.555, "c": 11.901, "beta": 90.07}, "sites": [["Ta", "1a", -0.0009, 0, 0.0021], ["Nb", "1a", 0.1835, 0, 0.5017], ["Nb", "1b", 0.4964, 0.5, 0.384], ["Nb", "1b", 0.6854, 0.5, 0.8844], ["V", "1a", 0.3687, 0, 0.7888], ["V", "1a", 0.8095, 0, 0.2883], ["V", "1b", 0.3103, 0.5, 0.0967], ["V", "1b", 0.869, 0.5, 0.5969], ["O", "1a", 0.0158, 0, 0.3663], ["O", "1a", 0.1601, 0, 0.8655], ["O", "1a", 0.3123, 0, 0.6467], ["O", "1a", 0.8681, 0, 0.1472], ["O", "1b", 0.3666, 0.5, 0.2377], ["O", "1b", 0.5166, 0.5, 0.0204], ["O", "1b", 0.6618, 0.5, 0.5191], ["O", "1b", 0.8104, 0.5, 0.7382], ["O", "2c", 0.1817, 0.2502, 0.0658], ["O", "2c", 0.339, 0.2501, 0.4422], ["O", "2c", 0.4958, 0.2486, 0.8198], ["O", "2c", 0.6811, 0.2489, 0.3185], ["O", "2c", 0.839, 0.2501, 0.943], ["O", "2c", 0.997, 0.2513, 0.5667]], "relaxed_in": "r²SCAN", "starting_structure": "a calculated one from the Materials Project"}, "values": {"net_doping_per_cm3": [1e+18, 1e+19, 1e+20, 1e+21], "seebeck_coefficient_microvolt_per_K": {"300 K": [683, 484, 288, 106], "600 K": [751, 553, 355, 161], "900 K": [791, 593, 394, 199]}, "seebeck_coefficient_with_scattering_by_density_of_states_microvolt_per_K": {"300 K": [642, 444, 250, 94], "600 K": [723, 525, 327, 137], "900 K": [760, 561, 363, 166]}, "seebeck_coefficient_by_axis_microvolt_per_K": {"best conducting": {"300 K": [694, 495, 299, 115], "600 K": [752, 554, 355, 156], "900 K": [780, 582, 384, 184]}, "second": {"300 K": [649, 451, 253, 68], "600 K": [734, 536, 339, 160], "900 K": [790, 591, 394, 205]}, "third": {"300 K": [690, 492, 295, 100], "600 K": [808, 610, 413, 240], "900 K": [898, 700, 502, 314]}}, "conductivity_over_relaxation_time_1e18_per_ohm_m_s": {"300 K": [0.01, 0.1, 0.98, 8.6], "600 K": [0.0082, 0.082, 0.81, 7.4], "900 K": [0.0066, 0.066, 0.66, 6.1]}, "conductivity_over_relaxation_time_by_axis_1e18_per_ohm_m_s": {"best conducting": {"300 K": [0.021, 0.21, 2.1, 20], "600 K": [0.019, 0.19, 1.8, 17], "900 K": [0.015, 0.15, 1.5, 13]}, "second": {"300 K": [0.0073, 0.073, 0.7, 4.4], "600 K": [0.0047, 0.047, 0.46, 3.8], "900 K": [0.0037, 0.037, 0.36, 3.3]}, "third": {"300 K": [0.0013, 0.013, 0.12, 1.1], "600 K": [0.0012, 0.012, 0.12, 1.2], "900 K": [0.0015, 0.015, 0.15, 1.6]}}, "fermi_level_below_the_valence_band_top_eV": {"300 K": [-0.14, -0.08, -0.02, 0.07], "600 K": [-0.34, -0.22, -0.1, 0.04], "900 K": [-0.56, -0.38, -0.2, -0.01]}, "conductivity_mass_in_electron_masses": {"300 K": [2.8, 2.8, 2.9, 3.3], "600 K": [3.5, 3.5, 3.5, 3.8], "900 K": [4.2, 4.3, 4.3, 4.7]}, "seebeck_mass_in_electron_masses": {"300 K": [4.3, 4.3, 4.3, 3.9], "600 K": [3.7, 3.7, 3.7, 3.4], "900 K": [3.3, 3.3, 3.3, 3.2]}, "highest_power_factor_over_relaxation_time_1e10_W_per_m_K2_s": {"300 K": 12, "600 K": 19, "900 K": 24}, "doping_at_that_power_factor_per_cm3": {"300 K": 4e+20, "600 K": 8e+20, "900 K": 1e+21}, "seebeck_coefficient_at_that_power_factor_microvolt_per_K": {"300 K": 166, "600 K": 180, "900 K": 199}, "gap_of_these_bands_eV": 2.37}, "ground_state": {"method": "r²SCAN", "program": "dft", "energy_above_hull_meV_per_atom": 0, "magnetic_order": "none"}, "notes_on_the_results": {"notes": ["The bands have a gap of 2.37 eV, against a gap of 2.38 eV without spin–orbit coupling.", "Within 0.3 eV of their top, the valence bands have maxima at the zone-boundary point k = (0.5, 0, −0.5) (one valley, shared by 2 bands), at a point near k = (0.35, 0, 0.03) (2 valleys, 0.15 eV lower), at a point near k = (0.27, 0, −0.5) (2 valleys, 0.21 eV lower), at the zone-boundary point k = (0.5, 0, 0) (one valley, 0.23 eV lower) and further off at other points. Here k is in the reciprocal axes of the conventional cell. Valleys with a barrier of under 15 meV between them count as one. Where two bands cross, the interpolation can make the crossing look like a valley.", "The sums count the calculated bands' states within 1.2 eV of the band edges, with BoltzTraP2's limit on the Fermi function's argument (fd._FD_XMAX) set to 60. For the second set, our script finds the mean squared velocity at each energy in bins of 0.005 meV, on up to eight randomly shifted k-meshes.", "BoltzTraP2 interpolated the bands from 547 k-points that symmetry leaves distinct, and misses further points near the edges by about 1 meV. The crystal's lattice planes lie up to 11.9 Å apart, so each k-point near a band edge was put on a line of 16 across the zone, at right angles to those planes. As a check, the sums were repeated with lines of half as many, and with a Fourier series that is smoother from one line to the next, each time with other random shifts. That changes the given tables of Seebeck coefficients and conductivities by 4% or less, with a coefficient's size taken as at least 86 μV/K and at most 500.", "The highest power factor is sought among the dopings of 10¹⁷ to 10²¹ per cm³ that give the coefficient the carriers' own sign, and leave the Fermi level within 0.5 eV of the gap. At 900 K it is still rising at one of those limits."]}, "run_times": {"this_property": ["r²SCAN+SOC single point with band energies, 3 runs (28 atoms, 24 k-points): from 47 s (bands at 12 k-points) to 2.0 min (bands at 103 k-points) on 16 vCPUs (Intel Xeon), summing to 4.2 min.", "r²SCAN+SOC single point with band energies, 3 runs (28 atoms, 24 k-points, bands at 148 k-points): 2.6 to 5.6 min each on 16 vCPUs (Intel Xeon), summing to 11 min.", "BoltzTraP2, band interpolation and Boltzmann transport, 3 runs (28 atoms, 44 bands): from 41 s to 49 s (both of those: 547 irreducible k-points) on 4 vCPUs (AMD EPYC), summing to 2.3 min.", "BoltzTraP2, band interpolation and search for valleys (28 atoms, 44 bands, 109 irreducible k-points): 3 s on 4 vCPUs (AMD EPYC).", "Together these used 4.3 vCPU-hours."]}}